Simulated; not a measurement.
{"formula": "Sr3Al2N4", "space_group": "Pnna", "property": "surface energy and band edges", "of": {"face": "(0 1 0)", "termination": "half a plane of SrAl, with N at 0.97 Å beneath it as cut"}, "method": {"name": "r²SCAN on a slab, with HSE06 for the band edges that are marked so", "program": "dft", "known_error": "In our tests on ten faces, ionisation energies were on average 0.4 eV off in HSE06 and 0.8 in r²SCAN, and up to 1.1 and 1.7 too low (MgO), and seven faces' affinities 0.3 and 0.4 eV off on average, and up to 0.9 and 1.2; the surface energy is untested."}, "notes": ["The band edges are the crystal's own, and leave out the face's states in the gap.", "The cut leaves half of one plane on each side, and a face that ends in a whole plane can have very different values.", "The cut breaks 17.7 Sr–N (2.68 to 2.92 Å) and 7.1 Al–N (1.89 to 1.92 Å) bonds per nm², for the two new faces together.", "The slab is bare and stoichiometric. A learned potential (PET-OMat) chose its cut and starting positions, from which r²SCAN relaxed it, with its middle held. A reconstruction may have been missed.", "The remaining notes are on the crystal's structure and ground state.", "The gap in r²SCAN is typically 20 to 30% too narrow, by our tests."], "caution": "Some of these results are doubtful; see the notes after them.", "structure": {"cell": {"a": 5.908, "b": 9.981, "c": 9.565}, "sites": [["Sr", "4c", 0.25, 0, 0.0949], ["Sr", "8e", 0.1167, 0.1551, 0.4151], ["Al", "4c", 0.25, 0, 0.77], ["Al", "4d", 0.6697, 0.25, 0.25], ["N", "8e", 0.0205, 0.0973, 0.6703], ["N", "8e", 0.132, 0.646, 0.6283]], "relaxed_in": "r²SCAN", "starting_structure": "a calculated one from the Materials Project", "slab": {"atoms": 108, "thickness_A": 29.9, "surface_cell": {"a": 5.91, "b": 9.56, "gamma": 90.0}}}, "values": {"surface_energy_J_per_m2": 1.23, "ionisation_energy_eV": 1.82, "electron_affinity_eV": -0.61, "ionisation_energy_hse06_eV": 2.07, "electron_affinity_hse06_eV": -0.95, "gap_at_face_eV": 0.66, "empty_surface_states_below_conduction_bottom_eV": 1.77, "tensile_surface_stress_averaged_over_directions_N_per_m": 0.9, "outer_atoms_move_out_from_slab_middle_A": {"Sr": -0.19, "Al": -1.06}}, "ground_state": {"method": "r²SCAN", "program": "dft", "energy_above_hull_meV_per_atom": 0, "magnetic_order": "none"}, "notes_on_the_results": {"notes": ["Relaxing forms new Al–N bonds of 1.83 Å in place of severed ones.", "It moves Sr atoms by up to 2.6 Å, so the values are of a face that has rearranged, and may no longer end as it was cut.", "The lowest of the face's empty states lies only 1.16 eV under the vacuum level, and so may reach well outside the face.", "The surface stress isn't converged with thickness: a thinner slab gives 1.2 N/m.", "The remaining notes are on the crystal's structure and ground state.", "Learned potentials relaxed some other structures of this formula and put them higher, and DFT didn't calculate them, so one may still be lower."]}, "run_times": {"this_property": ["The learned potential PET-OMat, first guess at the structure, which DFT may not use (36 atoms): 17 s on 4 vCPUs (AMD EPYC).", "The learned potential PET-OMat, screening and relaxations of candidate slabs, 4 runs: from 2.1 min (at most 128 atoms, 1 face) to 7.9 min (at most 128 atoms, 12 faces) on 16 vCPUs (AMD EPYC), summing to 16 min.", "r²SCAN relaxation in a fixed cell, 6 runs (cell with vacuum): from 30 s (72 atoms, 6 k-points, 6 steps) to 2.4 min (144 atoms, 6 k-points, 6 steps) on 16 vCPUs (AMD EPYC), summing to 7.7 min.", "r²SCAN single point, 11 runs: from 12 s (36 atoms, 60 k-points) to 96 s (108 atoms, 15 k-points, cell with vacuum) on 16 vCPUs (AMD EPYC), summing to 8.4 min.", "r²SCAN single point (36 atoms, 36 k-points): 37 s on 4 vCPUs (AMD EPYC).", "r²SCAN single point with band energies, 3 runs (cell with vacuum): from 2.9 min (108 atoms, 15 k-points, bands at 22 k-points) to 3.2 min (108 atoms, 12 k-points, bands at 22 k-points) on 16 vCPUs (AMD EPYC), summing to 9.1 min.", "r²SCAN single point with band energies (36 atoms, 16 k-points, bands at 1 k-point): 30 s on 4 vCPUs (AMD EPYC).", "HSE06 single point with band energies (36 atoms, 16 k-points, bands at 1 k-point): 32 s on 32 vCPUs (AMD EPYC).", "HSE06 single point, 2 runs (72 atoms, 6 k-points, cell with vacuum): 28 to 30 min each on 16 vCPUs (AMD EPYC).", "HSE06 single point (108 atoms, 4 k-points, cell with vacuum): 4.3 h on 32 vCPUs (AMD EPYC).", "Together these used 164 vCPU-hours.", "These runs were for 3 cuts of its faces together."]}}